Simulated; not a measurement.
{"material": "amorphous Ga₀.₈Zr₀.₂O₁.₆ on 4H-SiC", "family": "amorphous insulators on GaN and silicon carbide", "design": {"channel": "4H-SiC", "host": "Ga", "guest": "Zr", "share": 0.2, "nitrogen": 0}, "what": "one cell of amorphous Ga₀.₈Zr₀.₂O₁.₆", "formula": "Ga36Zr9O72", "method": "Quenched from the melt with the learned potential PET-MAD, which also gave the vibrations, and relaxed with its cell in r²SCAN (our DFT code). The gap with vibrations is from one snapshot, so its difference from the gap at rest is noisy. A gap is at Γ. It passes over one filled level for every 20 anions, and up to as many empty ones that are spread over fewer than ten atoms. The optical permittivity is from r²SCAN in VASP.", "check_against_measurements": {"summary": "Barriers for holes were compared with 18 photoemission values from three groups, mostly of simple oxides on GaN. A change of insulator within one group's values was 0.63 eV off, against 1.03 eV for predicting no change, but among the metal oxides alone it was hardly better than predicting no change. Barriers for electrons failed the same check (1.6 eV off, no better than no change), and oxynitrides, the interface's own dipole and the other properties are unchecked.", "properties": {"barrier for holes": {"bar": "missed, with an error in a change of 0.63 eV, where 0.5 was allowed and predicting no change gives 1.03", "least_change_taken_as_resolved": "0.65 eV"}}, "failed": {"barrier for electrons": "an error in a change of 1.63 eV, against a bar of 0.50 and 1.60 for predicting no change"}}, "known_limit": "Against 12 measured cases on GaN and SiC, ten of this method's conduction edges were within about 0.8 eV, as often high as low. MgO's was about 3 eV too low, and that of an oxide of Al and Ti 1.5 eV too high. So a change in the barrier for electrons between insulators was no better than predicting none.", "caveats": ["By our own rule, a cell is partly crystallised if its cations' strongest Bragg peak is over half a perfect crystal's. Glassy ones have 0.15 to 0.4 of it, and some lie between.", "The hybrid's gaps of these glasses can miss those of real films by about 2 eV either way. Silica's is 9.9 eV against a measured 8.9 (Afanas'ev and Stesmans, 2000), and MgO's barriers on GaN are 2.3 eV for holes and 0.1 for electrons, against a measured 1.2 and 2.8 (Supardan and colleagues, 2019)."], "quench_ps": 15.0, "partly_crystallised": false, "density_g_cm3": 5.117, "optical_permittivity_zz": 3.672, "gap_ev": {"r2scan": 3.136, "hse06": 4.263, "dielectric_dependent_pbe0": 5.226, "dielectric_dependent_pbe0_with_vibrations": 4.924}, "cations": {"Ga": {"anions_around": 4.472, "median_bond_angstrom": 1.883}, "Zr": {"anions_around": 6.556, "median_bond_angstrom": 2.135}}, "largest_force_left_ev_angstrom": 0.035, "structure_from_learned_potential": {"lattice_angstrom": [[11.344, 0.0, 0.0], [0.0, 11.344, 0.0], [0.0, 0.0, 11.344]], "sites_fractional": [["O", 0.2532, 0.3976, 0.2197], ["Ga", 0.6665, 0.8823, 0.6185], ["O", 0.002, 0.7171, 0.5032], ["O", 0.8537, 0.5502, 0.4513], ["Ga", 0.9796, 0.1171, 0.358], ["O", 0.991, 0.9283, 0.7012], ["Zr", 0.8754, 0.368, 0.4703], ["Zr", 0.0067, 0.671, 0.1021], ["Ga", 0.1192, 0.3324, 0.2899], ["O", 0.7134, 0.5823, 0.8769], ["O", 0.2832, 0.5324, 0.6726], ["Ga", 0.7423, 0.9669, 0.3032], ["O", 0.9344, 0.1901, 0.7747], ["Ga", 0.7178, 0.4612, 0.7608], ["O", 0.2013, 0.7708, 0.6286], ["O", 0.7359, 0.9902, 0.1414], ["Ga", 0.488, 0.4897, 0.9312], ["Ga", 0.835, 0.6933, 0.9063], ["O", 0.008, 0.8496, 0.1442], ["Zr", 0.7234, 0.6374, 0.3197], ["O", 0.8953, 0.5685, 0.008], ["O", 0.1241, 0.902, 0.3883], ["O", 0.7889, 0.7958, 0.0265], ["O", 0.6752, 0.8022, 0.7554], ["O", 0.8862, 0.2485, 0.3242], ["Ga", 0.2152, 0.5011, 0.816], ["O", 0.324, 0.4521, 0.9353], ["O", 0.1616, 0.1577, 0.733], ["Ga", 0.7617, 0.4654, 0.9981], ["O", 0.2612, 0.3058, 0.5403], ["O", 0.8438, 0.1684, 0.0396], ["Ga", 0.5284, 0.1367, 0.2807], ["O", 0.8247, 0.9971, 0.8847], ["O", 0.1279, 0.1967, 0.3724], ["O", 0.3586, 0.8152, 0.4255], ["O", 0.8891, 0.9733, 0.3644], ["O", 0.5663, 0.6734, 0.4285], ["Ga", 0.66, 0.127, 0.5477], ["Ga", 0.4599, 0.7322, 0.3248], ["O", 0.5396, 0.2984, 0.2798], ["O", 0.1631, 0.9257, 0.8346], ["Zr", 0.0754, 0.7822, 0.785], ["Ga", 0.1361, 0.1865, 0.5473], ["Ga", 0.5479, 0.2558, 0.7926], ["O", 0.9159, 0.6888, 0.7551], ["Ga", 0.5203, 0.0479, 0.9761], ["Ga", 0.2067, 0.3986, 0.0523], ["Zr", 0.1857, 0.7526, 0.4543], ["O", 0.6827, 0.5554, 0.6251], ["O", 0.3748, 0.639, 0.213], ["O", 0.4711, 0.4503, 0.5144], ["O", 0.1483, 0.5521, 0.0915], ["Ga", 0.4005, 0.9688, 0.4794], ["O", 0.6547, 0.0826, 0.3699], ["O", 0.4771, 0.6718, 0.6872], ["Ga", 0.3704, 0.9695, 0.1781], ["Ga", 0.9912, 0.6049, 0.3671], ["O", 0.2941, 0.0671, 0.5539], ["O", 0.0112, 0.0792, 0.5198], ["O", 0.3117, 0.8496, 0.0584], ["O", 0.5984, 0.1762, 0.9267], ["Ga", 0.3059, 0.46, 0.5308], ["Ga", 0.9832, 0.3411, 0.7312], ["O", 0.3665, 0.0593, 0.9123], ["Ga", 0.656, 0.8454, 0.1092], ["Ga", 0.0438, 0.059, 0.7966], ["O", 0.4103, 0.0316, 0.3296], ["O", 0.2183, 0.0318, 0.1651], ["O", 0.8659, 0.4459, 0.6681], ["O", 0.0278, 0.4442, 0.3625], ["Zr", 0.9263, 0.9217, 0.535], ["O", 0.9974, 0.7667, 0.9432], ["Zr", 0.8395, 0.6395, 0.6071], ["O", 0.2067, 0.6646, 0.8381], ["Ga", 0.2365, 0.5601, 0.2493], ["Ga", 0.6252, 0.4229, 0.1986], ["O", 0.4823, 0.6558, 0.9493], ["O", 0.0912, 0.4058, 0.8307], ["O", 0.0421, 0.0598, 0.9645], ["O", 0.2588, 0.5733, 0.4237], ["O", 0.664, 0.1792, 0.7115], ["Ga", 0.5375, 0.5895, 0.5666], ["O", 0.8914, 0.6438, 0.2435], ["Ga", 0.1182, 0.1432, 0.0816], ["Ga", 0.3761, 0.2009, 0.5886], ["O", 0.0003, 0.074, 0.194], ["Ga", 0.5401, 0.7714, 0.8344], ["O", 0.1203, 0.6756, 0.2838], ["Ga", 0.4158, 0.7261, 0.0788], ["O", 0.4916, 0.8299, 0.1921], ["O", 0.5895, 0.4237, 0.0362], ["O", 0.2228, 0.2425, 0.9933], ["O", 0.3909, 0.8317, 0.8011], ["Ga", 0.3015, 0.9107, 0.9074], ["O", 0.0533, 0.2963, 0.138], ["O", 0.0148, 0.3091, 0.5698], ["Ga", 0.099, 0.9416, 0.2355], ["O", 0.3936, 0.238, 0.7481], ["O", 0.7257, 0.2816, 0.5074], ["O", 0.7727, 0.0065, 0.5845], ["O", 0.6984, 0.8125, 0.2765], ["Zr", 0.7826, 0.1652, 0.8679], ["O", 0.7852, 0.3946, 0.1457], ["O", 0.5415, 0.9688, 0.563], ["Ga", 0.3213, 0.7013, 0.7165], ["O", 0.4861, 0.0766, 0.1308], ["O", 0.6277, 0.5972, 0.1863], ["Ga", 0.582, 0.3469, 0.4381], ["O", 0.5548, 0.419, 0.7937], ["O", 0.5589, 0.8874, 0.9732], ["O", 0.7838, 0.3562, 0.8743], ["Ga", 0.275, 0.1831, 0.8479], ["O", 0.5134, 0.2087, 0.5084], ["Zr", 0.8929, 0.9711, 0.0429], ["Ga", 0.8851, 0.2687, 0.1576], ["O", 0.7772, 0.787, 0.5301], ["O", 0.6774, 0.4569, 0.3587]]}, "structure_after_r2scan": {"lattice_angstrom": [[11.558, 0.155, -0.029], [0.155, 11.193, -0.279], [-0.029, -0.279, 11.254]], "sites_fractional": [["O", 0.2409, 0.3953, 0.2152], ["Ga", 0.6482, 0.8689, 0.5739], ["O", 0.0173, 0.7564, 0.4834], ["O", 0.8638, 0.568, 0.4866], ["Ga", 0.9805, 0.1125, 0.3632], ["O", 0.9912, 0.9292, 0.7059], ["Zr", 0.8714, 0.378, 0.4851], ["Zr", 0.0003, 0.6657, 0.113], ["Ga", 0.1112, 0.3344, 0.2929], ["O", 0.7306, 0.6027, 0.8289], ["O", 0.2819, 0.5287, 0.6672], ["Ga", 0.7476, 0.9661, 0.3064], ["O", 0.9326, 0.1923, 0.7817], ["Ga", 0.7148, 0.4425, 0.7615], ["O", 0.2051, 0.7679, 0.6229], ["O", 0.7304, 0.9889, 0.145], ["Ga", 0.4874, 0.4916, 0.9373], ["Ga", 0.849, 0.6828, 0.9088], ["O", 0.0077, 0.8473, 0.1362], ["Zr", 0.7381, 0.6494, 0.3572], ["O", 0.8785, 0.5606, 0.0181], ["O", 0.1699, 0.9079, 0.3523], ["O", 0.7934, 0.792, 0.0285], ["O", 0.6598, 0.7837, 0.7102], ["O", 0.8863, 0.2468, 0.3375], ["Ga", 0.2214, 0.5021, 0.8136], ["O", 0.3282, 0.4505, 0.9366], ["O", 0.1601, 0.1557, 0.7332], ["Ga", 0.761, 0.4531, 0.0171], ["O", 0.2626, 0.3069, 0.5328], ["O", 0.8313, 0.1662, 0.0469], ["Ga", 0.5327, 0.1401, 0.2786], ["O", 0.817, 0.99, 0.8853], ["O", 0.1245, 0.1946, 0.3683], ["O", 0.3727, 0.807, 0.415], ["O", 0.8922, 0.97, 0.3662], ["O", 0.5749, 0.7023, 0.4629], ["Ga", 0.6608, 0.1284, 0.5478], ["Ga", 0.4846, 0.716, 0.3151], ["O", 0.5507, 0.3045, 0.2877], ["O", 0.1618, 0.9231, 0.8425], ["Zr", 0.079, 0.7779, 0.7812], ["Ga", 0.1416, 0.1801, 0.541], ["Ga", 0.5433, 0.249, 0.7947], ["O", 0.9237, 0.6983, 0.7369], ["Ga", 0.5228, 0.0444, 0.9711], ["Ga", 0.207, 0.4009, 0.0444], ["Zr", 0.1971, 0.7615, 0.4403], ["O", 0.6686, 0.513, 0.6154], ["O", 0.3664, 0.6432, 0.2045], ["O", 0.4662, 0.4622, 0.4901], ["O", 0.1426, 0.5516, 0.083], ["Ga", 0.3956, 0.9667, 0.464], ["O", 0.6523, 0.083, 0.3703], ["O", 0.4739, 0.6462, 0.7072], ["Ga", 0.3596, 0.9935, 0.1711], ["Ga", 0.9922, 0.6133, 0.3861], ["O", 0.2935, 0.0718, 0.5462], ["O", 0.0253, 0.0619, 0.5171], ["O", 0.3208, 0.8629, 0.0581], ["O", 0.5972, 0.1739, 0.9278], ["Ga", 0.3054, 0.4609, 0.519], ["Ga", 0.9896, 0.3376, 0.7338], ["O", 0.3693, 0.062, 0.9103], ["Ga", 0.6567, 0.8412, 0.1081], ["Ga", 0.0456, 0.0615, 0.7964], ["O", 0.4079, 0.0445, 0.3232], ["O", 0.2105, 0.0486, 0.147], ["O", 0.8626, 0.4359, 0.6803], ["O", 0.0229, 0.4482, 0.3765], ["Zr", 0.9228, 0.9155, 0.5388], ["O", 0.0031, 0.7346, 0.939], ["Zr", 0.79, 0.6465, 0.6471], ["O", 0.2163, 0.6693, 0.8389], ["Ga", 0.2357, 0.5619, 0.2433], ["Ga", 0.6272, 0.4328, 0.2201], ["O", 0.4871, 0.6583, 0.9485], ["O", 0.0965, 0.4132, 0.8301], ["O", 0.0272, 0.0613, 0.9627], ["O", 0.2556, 0.5756, 0.417], ["O", 0.6668, 0.1802, 0.7146], ["Ga", 0.5341, 0.5888, 0.5695], ["O", 0.8885, 0.6399, 0.2594], ["Ga", 0.1048, 0.1528, 0.0741], ["Ga", 0.3781, 0.2048, 0.5821], ["O", 0.9926, 0.0727, 0.1926], ["Ga", 0.5419, 0.766, 0.824], ["O", 0.1124, 0.6709, 0.281], ["Ga", 0.4145, 0.7301, 0.0783], ["O", 0.5086, 0.8192, 0.183], ["O", 0.5972, 0.4536, 0.0512], ["O", 0.2103, 0.2443, 0.9855], ["O", 0.3945, 0.8345, 0.7931], ["Ga", 0.304, 0.9133, 0.9032], ["O", 0.0378, 0.2978, 0.1428], ["O", 0.0164, 0.3009, 0.572], ["Ga", 0.1053, 0.9468, 0.2155], ["O", 0.3922, 0.2359, 0.7472], ["O", 0.731, 0.2778, 0.5149], ["O", 0.7599, 0.9945, 0.5741], ["O", 0.7051, 0.8099, 0.2815], ["Zr", 0.7812, 0.1612, 0.8683], ["O", 0.7798, 0.3912, 0.1633], ["O", 0.5305, 0.9752, 0.5522], ["Ga", 0.3218, 0.6991, 0.7132], ["O", 0.4847, 0.0826, 0.1264], ["O", 0.5989, 0.6013, 0.2482], ["Ga", 0.5947, 0.3534, 0.4506], ["O", 0.5558, 0.4132, 0.8048], ["O", 0.5715, 0.885, 0.9586], ["O", 0.7745, 0.3537, 0.8855], ["Ga", 0.276, 0.1816, 0.8429], ["O", 0.5189, 0.2212, 0.5184], ["Zr", 0.8845, 0.9731, 0.0452], ["Ga", 0.8793, 0.2615, 0.1732], ["O", 0.7798, 0.7741, 0.5134], ["O", 0.7023, 0.4585, 0.379]]}, "run_times": ["r²SCAN and HSE06 on the channel's crystal in our DFT code (8 atoms): 8 s on 16 vCPUs (Intel Xeon).", "melt, quench and vibrations of the glass with PET-MAD, 6 runs (117 atoms): 2,547 to 2,969 s each on 4 vCPUs (AMD EPYC).", "r²SCAN relaxation of the glass in our DFT code, 6 runs (117 atoms): 190 to 483 s each on 16 vCPUs (AMD EPYC, Intel Xeon).", "levels of the glass in our DFT code, once with HSE06 and twice with dielectric-dependent PBE0, 6 runs (117 atoms): 322 to 690 s each on 16 vCPUs (AMD EPYC, Intel Xeon).", "melt and quench of the insulator on the channel with PET-MAD, 10 runs (284 atoms): 538 to 1,814 s each on 16 vCPUs (AMD EPYC, Intel Xeon).", "r²SCAN relaxation of the stack in our DFT code, 10 runs (380 atoms): 202 to 632 s each on 16 vCPUs (Intel Xeon)."]}